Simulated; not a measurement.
{"formula": "GdRhTe", "space_group": "F-43m", "property": "magnetocrystalline anisotropy and orbital moments", "method": {"name": "r²SCAN with spin–orbit coupling, by second variation with a local stand-in for r²SCAN's exchange–correlation kernel in the spins' response", "program": "dft", "known_error": "Our tests hardly cover such a crystal, and so don't give its error."}, "notes": ["The crystal and its order are cubic, so to second order in the coupling no direction is favoured. The fourth-order constant that is left isn't calculated.", "Orbital moments are means over a site's atoms, within atomic spheres, in second variation, and positive where parallel to the atom's spin.", "The finest k-mesh has 216 points, with 51 empty bands and a smearing of 0.05 eV.", "The remaining notes are on the crystal's structure and ground state.", "r²SCAN can choose the wrong magnetic order, or give one to a crystal that really has none."], "caution": "Some of these results are doubtful; see the notes after them.", "structure": {"cell": {"a": 6.544}, "sites": [["Gd", "4a", 0, 0, 0], ["Rh", "4c", 0.25, 0.25, 0.25], ["Te", "4b", 0.5, 0.5, 0.5]], "relaxed_in": "r²SCAN", "starting_structure": "a calculated one from the Open Quantum Materials Database"}, "values": {"anisotropy_constant_MJ_per_m3": null, "spin_magnetisation_T": 1.16, "orbital_moments_μB": {"spins along a": {"Gd": 0.004, "Rh": 0.012}}}, "ground_state": {"method": "r²SCAN", "program": "dft", "energy_above_hull_meV_per_atom": 0, "magnetic_order": "ferromagnetic"}, "notes_on_the_results": {"notes": ["These values may be far off, even in sign, since it is an insulator whose Rh has 5 of one spin's d orbitals, and 5 of the other's, over 80% full.", "Spin–orbit coupling is added to the collinear state by second variation. In r²SCAN the spin moments within atomic spheres are Gd 7.05, Rh −0.15, Te −0.06 μB. Without spin–orbit coupling, and on a rough k-mesh, the gap is about 0.4 eV.", "The remaining notes are on the crystal's structure and ground state.", "In r²SCAN, a gap as narrow as this crystal's is often half the real one, or less."]}, "run_times": {"this_property": ["r²SCAN single point with force-theorem magnetic anisotropy (3 atoms, 6×6×6 k-mesh, spin-polarised): 22 s on 4 vCPUs (Intel Xeon)."]}}